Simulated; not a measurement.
{"formula": "CrFe3B2", "space_group": "Fmm2", "property": "orbital make-up of the electronic states", "method": {"name": "r²SCAN, with Löwdin's projections of the states", "program": "our DFT code", "known_error": "In our tests on 61 crystals, our DFT code and VASP agreed within 0.05 eV on a centre and 1 point on a share nine times in ten, but another choice of orbitals often changes a share by 10 to 60% of itself, and typically moves a centre by 0.1 eV, or by 0.3 for an early metal's d and 0.7 for a metal's p."}, "notes": ["Our DFT code projects the states on free atoms' orbitals, made orthogonal by Löwdin's method, and our own script averages over energy, so counts and shares are approximate.", "A shell's centre is the mean energy of the middle 80% of its filled states, over all its element's atoms, and its marks are the means around their 10% and 90% points. Its count includes its share of the bonds, so a formally empty shell has one too.", "Energies are from the Fermi level, and states are counted down to −12 eV, or −17 for Cr 3d and B 2p. A shell may have gaps between its marks, so its centre is a mean and needn't be a level. Weight in a distant band can pull a mark far out, and the centre too.", "Densities of states are of both spins, and are converged to about 5%, except beside narrow peaks and in dips. Those at the Fermi level are averaged over about 0.1 eV, so beside a steep edge they take in its tail.", "The rest of the states lies in shells that aren't named, such as most elements' outer s, or in no orbital, as between the atoms. Most metals' empty p shells aren't projected on, so their neighbours' counts and shares take in part of that weight.", "The remaining notes are on the crystal's structure and ground state.", "r²SCAN puts the magnetic metals Cr, Fe and Co too low in energy beside many of their compounds, so one that has been made can seem unstable, most of all where that element is among its competing phases.", "r²SCAN can give a metal moments that are too large, or that the real one lacks, and can choose the wrong order."], "structure": {"cell": {"a": 4.225, "b": 7.243, "c": 7.203}, "sites": [["Cr", "4a", 0, 0, 0], ["Fe", "4a", 0, 0, 0.3356], ["Fe", "8c", 0, 0.1675, 0.6688], ["B", "8b", 0.25, 0.25, 0.42]], "relaxed_in": "r²SCAN", "starting_structure": "a calculated one from the Materials Project"}, "values": {"filled_shells": {"Cr 3d": {"electrons_per_atom": 5.2, "centre_eV": -2.32, "lower_mark_eV": -5.6, "upper_mark_eV": -0.4}, "Fe 3d": {"electrons_per_atom": 6.7, "centre_eV": -2.93, "lower_mark_eV": -5.3, "upper_mark_eV": -0.9}, "B 2p": {"electrons_per_atom": 2.7, "centre_eV": -4.84, "lower_mark_eV": -8.6, "upper_mark_eV": -1.9}}, "states_at_the_fermi_level_per_eV_per_atom": 0.56, "mean_states_per_eV_per_atom_in_ranges_from_the_fermi_level": {"−1.5 to 0 eV": 0.71, "−0.3 to 0 eV": 0.58, "0 to 0.3 eV": 0.52, "0 to 1.5 eV": 0.69}, "shares_at_the_fermi_level_percent": {"Fe 3d": 60, "Cr 3d": 32, "B 2p": 5, "the rest": 4}, "states_at_the_fermi_level_per_eV_per_atom_of_its_element": {"Cr 3d": 1.06, "Fe 3d": 0.67, "B 2p": 0.076}}, "ground_state": {"method": "r²SCAN", "program": "our DFT code", "energy_above_hull_meV_per_atom": 95, "magnetic_order": "ferromagnetic"}, "notes_on_the_results": {"notes": ["Within 1.5 eV of the Fermi level the density of states, per eV and atom and averaged over about 0.1 eV, is highest (1.03) at the lower end of that range. Within 1.5 eV of the Fermi level it is lowest (0.46) at +0.30 eV."]}, "run_times": {"this_property": ["Our DFT code, r²SCAN single point with density of states (6 atoms, 11×11×11 k-mesh, 20×20×20 k-mesh for the density of states, spin-polarised): 63 s on 16 vCPUs (AMD EPYC)."]}}